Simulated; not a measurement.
{"formula": "YPd5Ga7", "space_group": "Imm2", "property": "electric field gradients and quadrupole couplings", "method": {"name": "r²SCAN", "program": "our DFT code", "known_error": "In our tests on 74 crystals, 83 quadrupole couplings of various elements lay typically 10% from the measured ones, and within 25% four times in five, though small ones can be far off."}, "notes": ["The gradients are for atoms at rest. Vzz is the tensor's principal value of largest size. A coupling is the size of eQVzz/h, for the isotope's tabulated quadrupole moment Q (Stone, IAEA, INDC(NDS)-0833, 2021). A site's number counts its element's sites in the structure's order."], "caution": "Some of these results are doubtful; see the notes after them.", "values": {"sites": {"Y": {"Vzz_1e21_V_per_m2": -3.41, "asymmetry": 0.89}, "Pd1": {"Vzz_1e21_V_per_m2": -5.24, "asymmetry": 0.2, "isotope": "105Pd", "quadrupole_coupling_size_MHz": 83.6, "highest_NQR_line_MHz": 24.9}, "Pd2": {"Vzz_1e21_V_per_m2": -3.67, "asymmetry": 0.98, "isotope": "105Pd", "quadrupole_coupling_size_MHz": 58.6, "highest_NQR_line_MHz": 15.5}, "Ga1": {"Vzz_1e21_V_per_m2": 9.85, "asymmetry": 0.73, "Vzz_axis": "along a", "isotope": "69Ga", "quadrupole_coupling_size_MHz": 40.7, "highest_NQR_line_MHz": 22.1}, "Ga2": {"Vzz_1e21_V_per_m2": -10.6, "asymmetry": 0.03, "Vzz_axis": "along c (towards a neighbouring Ga)", "isotope": "69Ga", "quadrupole_coupling_size_MHz": 43.8, "highest_NQR_line_MHz": 21.9}, "Ga3": {"Vzz_1e21_V_per_m2": 8.5, "asymmetry": 0.73, "Vzz_axis": "along c", "isotope": "69Ga", "quadrupole_coupling_size_MHz": 35.1, "highest_NQR_line_MHz": 19.1}, "Ga4": {"Vzz_1e21_V_per_m2": -7.26, "asymmetry": 0.94, "Vzz_axis": "at 38° to its shortest bond (to Pd)", "isotope": "69Ga", "quadrupole_coupling_size_MHz": 30.0, "highest_NQR_line_MHz": 17.1}, "Ga5": {"Vzz_1e21_V_per_m2": 7.86, "asymmetry": 0.7, "Vzz_axis": "along a", "isotope": "69Ga", "quadrupole_coupling_size_MHz": 32.5, "highest_NQR_line_MHz": 17.5}}}, "structure": {"cell": {"a": 5.466, "b": 9.098, "c": 8.53}, "sites": [["Y", "2a", 0, 0, 0], ["Pd", "2b", 0, 0.5, 0.2689], ["Pd", "8e", 0.2488, 0.2702, 0.7482], ["Ga", "2a", 0, 0, 0.365], ["Ga", "2a", 0, 0, 0.6556], ["Ga", "2b", 0, 0.5, 0.7398], ["Ga", "4d", 0, 0.3075, 0.4885], ["Ga", "4d", 0, 0.3443, 0.0152]], "relaxed_in": "r²SCAN", "starting_structure": "a calculated one from the Alexandria database"}, "ground_state": {"method": "r²SCAN", "program": "our DFT code", "energy_above_hull_meV_per_atom": 81, "magnetic_order": "none"}, "notes_on_the_results": {"notes": ["By Löwdin's projections, Ga1's p orbital along the axis of Vzz holds 0.55 electrons, and the two across it 0.79 each on average; Ga2's p orbital along the axis of Vzz holds 0.85 electrons, and the two across it 0.65 each on average; Ga3's p orbital along the axis of Vzz holds 0.66 electrons, and the two across it 0.79 each on average. These counts move charge from anions to cations, so they compare only between sites with like neighbours, and to about 0.03 electron. In our tests such counts followed large changes of a gradient, but not always those of about 10%.", "The gradient at Pd1 and Pd2 is what is left of large parts that cancel. In our repeats of gradients over 0.3 × 10²¹ V/m² that passed our other checks, our DFT code's and VASP's sizes differed by over a quarter at 3 of 36 sites of Pd and 12 of 55 of Pt.", "At Y, Pd1 and Pd2, a coarser mesh of k-points may change the gradient by up to a quarter, or by 0.04 × 10²¹ V/m² where it is small.", "Where the asymmetry is near 1, Vzz's sign and axis say little."]}, "run_times": {"this_property": ["Our DFT code, r²SCAN single point with electric field gradients, 2 runs (13 atoms): 20 s (1,008 k-points) and 31 s (500 k-points) on 16 vCPUs.", "Our DFT code, r²SCAN single point (13 atoms, 500 k-points): 18 s on 16 vCPUs (AMD EPYC).", "Together these used 18 vCPU-minutes."]}}